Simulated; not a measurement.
{"formula": "Ag6Mo10O33", "space_group": "P-1", "property": "point defect", "of": {"defect": "Nb on Mo's site", "site": ["Mo", "2i", 0.182, -0.0007, 0.6842]}, "method": {"name": "DD-RSH-CAM supercell at one k-point, with the atoms held where r²SCAN left them after a search in PBEsol, and corrected for its size", "program": "VASP 6.6.1, with our DFT code for the band gap and the permittivities, and pydefect 0.10.1 for the correction", "known_error": "Four deep acceptors' levels were 0.4 to 1.2 eV deeper than measured."}, "notes": ["VASP then ran DD-RSH-CAM on four of the defect's structures and on the perfect cell, with the atoms held. Those are the states that were stable in r²SCAN or might become so, with any other spin that lay lowest in PBEsol but that neither of the two could hold, and the hybrid hasn't tested any other charge. The valence-band top is the perfect cell's highest level, moved by r²SCAN's step from its k-point to the true top, and the gap of 4.2 eV is DD-RSH-CAM's by our DFT code. DD-RSH-CAM's share of exact exchange falls from 100% at short range to 20% at long range, which is the inverse of the crystal's electronic permittivity, and is half way between at 0.4 Å. Where a band edge is made of d levels whose shell isn't full, DD-RSH-CAM's gap can be far too wide: by 1 to 3 eV in the monoxides from MnO to NiO (Liu et al., 2020, J. Phys.: Condens. Matter 32, 015502). In our tests it is 0.7 eV too wide in TiO₂, whose shell is empty, and in LiCoO₂, whose cobalt has no moment, it is 6.5 eV where HSE06 gives 4.2.", "Where Nb has a partly filled d or f shell, its levels are less sure, since its structures and spins come from semilocal functionals, and a hybrid too can misplace such a shell.", "This Nb has no valence electron left to give once the defect's charge is −1, so at +1 the further holes are on the host's atoms. Only the nearest neighbours are listed, so longer bonds may be left out.", "The remaining notes are on the crystal's structure and ground state.", "r²SCAN puts Cu's and Ag's filled d levels too high, so such a compound's gap is typically 0.8 to 1.5 eV too narrow, and can close."], "caution": "Some of these results are doubtful; see the notes after them.", "structure": {"cell": {"a": 7.527, "b": 8.18, "c": 11.269, "alpha": 83.68, "beta": 77.36, "gamma": 74.75}, "sites": [["Ag", "2i", 0.1606, 0.478, 0.2098], ["Ag", "2i", 0.347, 0.0146, 0.2474], ["Ag", "2i", 0.494, 0.4472, 0.7621], ["Mo", "2i", 0.0678, 0.7647, 0.5074], ["Mo", "2i", 0.1505, 0.2041, 0.97], ["Mo", "2i", 0.182, -0.0007, 0.6842], ["Mo", "2i", 0.2904, 0.797, 0.9836], ["Mo", "2i", 0.4348, 0.2281, 0.4922], ["O", "1a", 0, 0, 0], ["O", "2i", 0.0302, 0.0115, 0.3764], ["O", "2i", 0.0373, 0.6201, 0.6264], ["O", "2i", 0.0993, 0.1713, 0.7742], ["O", "2i", 0.1054, 0.6686, 0.0218], ["O", "2i", 0.1787, 0.2122, 0.1181], ["O", "2i", 0.1778, 0.6512, 0.3814], ["O", "2i", 0.1864, 0.1756, 0.5188], ["O", "2i", 0.215, 0.8273, 0.7879], ["O", "2i", 0.2574, 0.3539, 0.8887], ["O", "2i", 0.2937, 0.8242, 0.5303], ["O", "2i", 0.327, 0.8006, 0.1301], ["O", "2i", 0.3484, 0.0065, 0.9208], ["O", "2i", 0.3915, 0.3826, 0.5917], ["O", "2i", 0.4049, 0.3306, 0.3531], ["O", "2i", 0.4432, 0.0148, 0.6216], ["O", "2i", 0.4839, 0.6509, 0.9147]], "relaxed_in": "r²SCAN", "starting_structure": "a calculated one from the Materials Project"}, "values": {"host_band_gap_eV": 4.25, "stable_charges": null, "transition_levels": [{"charges": "+1/0", "above_valence_band_eV": null, "below_conduction_band_eV": null}, {"charges": "0/-1", "above_valence_band_eV": null, "below_conduction_band_eV": null}]}, "ground_state": {"method": "r²SCAN", "program": "our DFT code", "energy_above_hull_meV_per_atom": 15, "magnetic_order": "none"}, "notes_on_the_results": {"notes": ["Charges from +1 to −1 were calculated, in a supercell of 98 atoms whose images lie 9.5 Å apart. There, at one mean-value k-point, away from Γ, VASP relaxed twelve defect structures with PBEsol, and then, with r²SCAN, the best at each charge that the defect held. A relaxation stops, often at its first step in the second functional, once it is predicted to gain under 4 meV more in the first or 8 meV in the second, and that gain is counted. One that runs out of steps may have up to 50 meV left. The size correction (after Kumagai and Oba) uses a static permittivity of 12 to 30 by axis. Of three sites it is on the one that is lowest at a charge of −1, by 0.16 and 0.27 eV in PBEsol. Its other charges were started only there, and on another site its levels may differ. Of the five sites that Mo has, only three were calculated.", "The study in r²SCAN has these doubts. A hole traps itself beside it by 0.82 eV, and in the perfect crystal by 0.72 eV, so the defect hardly binds it, and the energy and levels at a charge of 0 aren't counted. The hybrid ran only on its structures, so a level beside a charge of 0 isn't settled here either.", "As the Fermi level rises through the gap, the defect's charge seems to go from +1 to 0, then −1. (+1/0) isn't settled, and came out 0.88 eV above the valence-band top and 3.36 eV below the conduction-band bottom. (0/−1) isn't settled, and came out 1.42 eV above the valence-band top and 2.83 eV below the conduction-band bottom.", "Counting from the valence-band top, the study from r²SCAN's energies, in HSE06's gap of 3.1 eV, has (0/−1) at 0.82 eV. That puts (0/−1) 2.30 eV below HSE06's conduction-band bottom. That study's energy at a charge of 0 isn't plain r²SCAN's, whose self-interaction tends to spread a carrier. The trapped hole's energy is taken from its orbital, as calculated in the same structure without that carrier. Not all of that study's levels are settled.", "At a charge of −1, it has 4 O at 1.82 to 2.07 Å, where Mo had 4 O at 1.72 to 1.97 Å. At a charge of 0, with one unpaired electron and 55% of the atoms' spin on one Ag, it has 4 O at 1.82 to 2.07 Å, where Mo had 4 O at 1.72 to 1.97 Å. At a charge of +1, it has 6 O at 1.95 to 2.03 Å, where Mo had 4 O at 1.72 to 1.97 Å, and lies 0.4 Å off the site, and 2 O atoms have moved 0.6 to 0.8 Å off their sites, and two O have formed a bond of 1.49 Å.", "At a charge of 0, DD-RSH-CAM leaves a force of 1.3 eV/Å, net of any in the perfect cell, on an atom, so that state might gain up to some tenths of an eV by relaxing. With self-interaction taken out, the study in r²SCAN traps a hole 0.82 eV from the valence-band top, at a charge of 0. Methods can differ by half an eV or more on such a carrier, even on one structure.", "No starting structure put a second hole into the first one's distortion, so a state with two may lie lower than any here, which would deepen its level or add one."]}, "run_times": {"this_property": ["Our DFT code, r²SCAN DFPT permittivity and Born charges with their ground state (49 atoms, 32 k-points, further k-points of its own for the field's response): 2.2 min on 16 vCPUs (AMD EPYC).", "Our DFT code, RPA@r²SCAN dielectric matrix at one q-point with its ground state (49 atoms, 1 k-point, 2,721 empty bands, 100 eV screening cutoff): 2.1 min on 16 vCPUs (AMD EPYC).", "Our DFT code, DD-RSH-CAM single point (49 atoms, 18 k-points): 5.4 min on 32 vCPUs (AMD EPYC).", "Our DFT code, DD-RSH-CAM's screened stand-in single point with band energies (49 atoms, 18 k-points, bands at 4 k-points): 10 min on 32 vCPUs (AMD EPYC).", "Our DFT code, r²SCAN single point (49 atoms, 18 k-points): 11 s on 16 vCPUs (AMD EPYC).", "Our DFT code, HSE06 single point with band energies (49 atoms, 18 k-points, bands at 4 k-points): 8.1 min on 32 vCPUs (AMD EPYC).", "Our DFT code, r²SCAN single point with band energies (49 atoms, 32 k-points, bands at 4 k-points): 18 s on 16 vCPUs (AMD EPYC).", "Our DFT code, r²SCAN DFPT Γ-point phonons, permittivity and Born charges with their ground state (49 atoms, 32 k-points, further k-points of its own for the field's response): 8.8 min on 16 vCPUs (AMD EPYC).", "Our DFT code, r²SCAN DFPT Γ-point phonons with their ground state (49 atoms, 96 k-points): 34 min on 16 vCPUs (AMD EPYC).", "pydefect, finite-size charge corrections, 26 runs: 2 to 7 s each on 4 vCPUs, summing to 90 s.", "Its runs, timed or not, include those on the perfect crystal, and the semilocal search for the defect's structures."]}}